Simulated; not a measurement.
{"formula": "Y5Mg4Zr", "space_group": "P4/mmm", "property": "relaxed structure and formation energy", "method": {"name": "r²SCAN", "program": "dft", "known_error": "On alloys and other crystals with few anions or none in our tests, it missed measured formation enthalpies by 0.05 eV per atom and volumes by 1.5% on average. Its competing phases and elements may have used any of our builds. Put on one zero, their energies agreed within 0.13 meV per atom in nine of ten, but about one magnetic run in fifty ended in another state."}, "notes": ["A learned potential took the relaxation's first steps, and DFT finished it. No distortion of lower symmetry was looked for, except any that an order of spins or orbitals brings, so the crystal may be unstable against one.", "The hull is built from a list of measured and predicted phases of these elements, in the same method. Most of those were relaxed by a learned potential and then loosely by DFT, which in a few left the potential's cell as it was.", "In our tests the cohesive energies of 22 transition metals missed by 0.4 eV per atom on average, and a compound carries its elements' errors in proportion.", "The states at the Fermi level are averaged over about 0.1 eV.", "A label such as Y1 counts that element's sites, in the structure's order.", "The formation energy is relative to hcp Y (ferromagnetic in r²SCAN, unlike the real metal; the moments lower that metal by about 40 meV per Y atom), hcp Mg and ω-Zr (lower in r²SCAN than its usual form).", "Our list of phases has no other structure of this formula, so none was compared.", "r²SCAN can give a metal moments that are too large, or that the real one lacks, and can choose the wrong order."], "values": {"formation_energy_eV_per_atom": -0.049, "energy_above_hull_meV_per_atom": 40, "cohesive_energy_eV_per_atom": 3.36, "band_gap_eV": 0.0, "states_at_fermi_level_per_eV_per_atom": 0.79, "unenhanced_sommerfeld_coefficient_mJ_per_K2_per_mol_of_atoms": 1.86, "density_g_per_cm3": 3.77, "volume_Å3_per_atom": 27.86, "magnetic_order": "ferrimagnetic", "kind_of_order_is_decided_in_this_method": true, "net_moment_μB_per_formula_unit": 0.74, "dimensions_of_bonding": 3, "is_polar": false, "nearest_neighbours_Å": {"Y–Mg": 3.28, "Y–Zr": 3.36}, "neighbours": {"Y1": "8 Mg at 3.28 Å and 4 Y at 3.67 Å", "Y2": "8 Mg (4 at 3.28 and 4 at 3.31 Å) and 4 Y at 3.67 Å", "Y3": "4 Mg at 3.36 Å, 4 Zr at 3.36 Å and 4 Y at 3.67 Å", "Mg1": "8 Y at 3.28 Å and 4 Mg at 3.67 Å", "Mg2": "8 Y (4 at 3.31 and 4 at 3.36 Å) and 4 Mg at 3.67 Å", "Zr": "8 Y at 3.36 Å and 4 Zr at 3.67 Å [cuboctahedron]"}, "lowest_mixture_of_other_formulas": [{"formula": "YMg", "space_group": "Pm-3m", "share_of_atoms": 0.8, "formation_energy_eV_per_atom": -0.112, "structure_is_from": "the Materials Project"}, {"formula": "Y", "share_of_atoms": 0.1}, {"formula": "Zr", "share_of_atoms": 0.1}], "energy_above_that_mixture_meV_per_atom": 40}, "structure": {"cell": {"a": 3.672, "c": 20.656}, "sites": [["Y", "1a", 0, 0, 0], ["Y", "2g", 0, 0, 0.1941], ["Y", "2g", 0, 0, 0.3964], ["Mg", "2h", 0.5, 0.5, 0.0973], ["Mg", "2h", 0.5, 0.5, 0.2934], ["Zr", "1d", 0.5, 0.5, 0.5]], "relaxed_in": "r²SCAN", "before_relaxation": {"source": "a calculated one from the Alexandria database", "space_group": "P4/mmm", "cell": {"a": 3.588, "c": 21.442}, "sites": [["Y", "1a", 0, 0, 0], ["Y", "2g", 0, 0, 0.1931], ["Y", "2g", 0, 0, 0.3979], ["Mg", "2h", 0.5, 0.5, 0.0965], ["Mg", "2h", 0.5, 0.5, 0.2928], ["Zr", "1d", 0.5, 0.5, 0.5]]}}, "run_times": {"relaxation_and_ground_state": ["The learned potential PET-MAD, first guess at the structure, which DFT may not use (10 atoms): 14 s on 4 vCPUs (Intel Xeon).", "r²SCAN single point, 11 runs (10 atoms): from 12 s (162 k-points, light settings) to 28 s (162 k-points, spin-polarised, light settings) on 4 vCPUs (AMD EPYC), summing to 4.0 min.", "r²SCAN single point, 7 runs (spin-polarised): from 12 s (20 atoms, 81 k-points, light settings) to 84 s (20 atoms, 200 k-points) on 16 vCPUs (AMD EPYC), summing to 4.3 min.", "r²SCAN relaxation, 4 runs (spin-polarised, 5 steps): from 21 s (10 atoms, 144 k-points) to 2.2 min (20 atoms, 200 k-points) on 16 vCPUs (AMD EPYC), summing to 4.4 min.", "r²SCAN single point with band energies (20 atoms, 200 k-points, bands at 60 k-points, spin-polarised): 64 s on 16 vCPUs (AMD EPYC).", "Together these used 2.9 vCPU-hours."]}}